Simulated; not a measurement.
{"material": "amorphous Si₆₄N₂₁H₈O₇ at 2.140 g/cm³", "nominal_atomic_percent": {"H": 8.0, "N": 21.0, "O": 7.0, "Si": 64.0}, "how_its_cells_were_made": "Learned potentials (NEPs) cooled 6 melts of about 107 atoms (starting temperature 3200 to 3700 K) at 7.4 to 30 K/ps, at the stated density. Of several coolings of each, the amorphous one of lowest energy was annealed by the learned potential PET-MAD. The amorphous ones were 6 from NEP89. VASP, in r²SCAN+rVV10 without spin, then relaxed each glass's atoms at 0 K. Springs hindered gas molecules from forming while it was hot, and O from bonding to C or H. The density is an input. So fast a quench leaves far more dangling bonds than a real film has, and the composition may really crystallise or unmix.", "cell": "Number 3 of 6. One cell's values scatter about the glass's.", "atoms_in_the_cell": {"H": 8, "N": 22, "O": 7, "Si": 67}, "structure": {"method": "A learned potential's quench, last relaxed in r²SCAN+rVV10 by our DFT code.", "cubic_cell_side_angstrom": 12.147, "positions_angstrom": {"H": [[9.07, 0.18, 11.61], [3.63, 4.44, 4.07], [2.66, 7.72, 3.95], [4.6, 10.31, 2.96], [2.19, 10.91, 1.8], [11.07, 10.07, 1.13], [10.58, 8.8, 10.36], [1.13, 9.09, 0.49]], "N": [[1.36, 0.64, 5.82], [4.97, 6.03, 11.37], [8.57, 9.85, 0.59], [5.08, 7.99, 7.16], [6.68, 8.38, 11.3], [8.04, 3.66, 2.2], [6.23, 8.55, 1.81], [7.2, 6.03, 0.65], [6.03, 3.44, 4.3], [3.45, 7.56, 9.46], [5.28, 9.81, 9.3], [5.59, 3.63, 0.57], [7.4, 8.04, 8.68], [3.86, 1.72, 5.1], [5.38, 6.01, 5.26], [4.84, 5.49, 8.26], [7.65, 7.67, 5.97], [7.52, 6.68, 3.41], [8.15, 10.41, 9.99], [9.75, 8.47, 2.67], [5.17, 5.73, 2.35], [6.58, 11.1, 0.01]], "O": [[0.35, 10.23, 5.81], [3.02, 9.67, 7.78], [7.01, 10.64, 3.49], [2.73, 10.78, 10.07], [5.66, 8.48, 4.37], [1.02, 8.94, 9.28], [0.87, 11.31, 8.09]], "Si": [[1.74, 7.58, 9.92], [10.38, 1.22, 2.16], [10.56, 1.2, 6.19], [6.59, 6.65, 11.28], [5.67, 0.18, 11.33], [6.77, 8.54, 7.16], [8.27, 11.12, 4.48], [6.19, 0.81, 7.14], [9.37, 7.81, 5.59], [9.83, 5.85, 10.36], [4.1, 0.76, 8.24], [2.78, 1.39, 6.47], [0.85, 7.73, 12.08], [1.18, 7.61, 3.68], [5.44, 3.87, 7.94], [6.57, 7.17, 4.77], [2.33, 4.56, 0.72], [0.29, 9.88, 4.18], [2.65, 2.34, 1.49], [7.25, 4.23, 0.75], [8.64, 2.77, 9.44], [5.84, 9.56, 3.18], [1.68, 11.55, 3.05], [6.52, 6.81, 2.03], [4.16, 2.69, 9.68], [8.42, 11.56, 8.72], [9.28, 6.95, 3.39], [5.03, 4.9, 3.93], [10.05, 9.54, 4.05], [2.97, 1.38, 3.63], [8.26, 11.09, 11.6], [0.29, 11.68, 6.58], [2.19, 5.64, 6.79], [5.32, 2.56, 5.69], [0.45, 6.1, 5.32], [7.36, 10.87, 6.7], [1.14, 5.6, 8.91], [0.57, 1.4, 2.56], [4.71, 2.24, 12.04], [6.89, 9.41, 0.5], [10.12, 1.16, 8.53], [10.81, 5.28, 2.49], [4.09, 5.95, 9.84], [9.99, 9.05, 1.06], [7.81, 4.37, 7.88], [2.46, 4.31, 10.36], [4.32, 11.22, 9.78], [0.48, 2.11, 5.05], [4.6, 5.1, 0.73], [10.57, 6.1, 6.48], [4.21, 8.73, 8.43], [11.38, 4.21, 4.56], [1.67, 3.36, 6.78], [10.76, 7.74, 11.41], [11.1, 5.01, 8.52], [9.15, 4.24, 5.72], [9.09, 3.89, 11.45], [0.79, 6.21, 1.72], [6.98, 1.16, 9.4], [11.76, 2.81, 7.84], [7.75, 3.27, 3.9], [6.88, 9.22, 9.83], [9.72, 3.4, 1.57], [4.52, 6.38, 6.76], [9.09, 1.21, 4.2], [7.8, 6.4, 9.27], [1.85, 10.23, 8.79]]}}, "density": {"method": "It's an input.", "g_per_cm3": 2.14}, "pressure": {"method": "The static pressure at that density, in r²SCAN+rVV10 by our DFT code.", "known_error": "It was within 1.5 GPa of VASP's in 19 films. It depends on the quench, and isn't a prediction of a deposited film's stress.", "gpa": -2.6}, "thermal_conductivity": {"method": "Calculated by the harmonic theory of Allen and Feldman, in r²SCAN+rVV10 without spin, by our plane-wave PAW DFT code. That relaxed the cell's atoms again at its volume, to 0.003 eV/Å, and found its force constants by perturbation theory, at 500 eV and the k-point (¼, ¼, ¼). They were interpolated to 4×4×4 wavevectors, with the long-ranged forces of the Born charges. A mode's diffusivity sums its couplings to the others by the heat flux, and we gave that sum's delta function a Gaussian's standard deviation of 1.3 meV, which is four spacings of the lower half of the modes. The modes have Bose–Einstein statistics, and the structure is frozen at every temperature. Anharmonicity, the long free paths of sound waves, any electrons' heat and a film's interfaces are left out.", "known_error": "It failed its check, and can read far too low. For 17 films of silicon nitride, silicon and carbon at room temperature, it gave a median 0.7 of the measured value, and 0.4 to 1.0 for eight in ten. It told them apart no better than one constant does. Hydrogenated silicon came out at a third of the measured value, and a bulk diamond-like carbon at under a tenth. Three carbon films read 0.8 to 1.5 at room temperature, and 0.4 to 0.9 at 100 K.", "cautions": ["Some of these results are doubtful; see the notes after them."], "at_300_k_w_per_m_k": 0.626, "along_x_y_and_z_at_300_k_w_per_m_k": [0.512, 0.649, 0.717], "by_temperature_w_per_m_k": {"100 K": 0.337, "150 K": 0.464, "200 K": 0.542, "250 K": 0.592, "300 K": 0.626, "400 K": 0.667, "500 K": 0.689, "600 K": 0.702}, "notes_on_the_results": {"cautions": ["In this cell, halving or doubling the Gaussian changes the value at 100 K by 11%."]}}, "dielectric_response": {"method": "Perturbation theory in r²SCAN+rVV10 by our DFT code, on a shifted 2×2×2 mesh, with the ions' part from the harmonic modes at Γ. One soft mode can dominate that part in a cell.", "known_error": "These weren't checked against measurements, and defect levels in a quenched cell's gap can inflate them. In 16 cells the electronic constant was a median 7% above that of a method in VASP, and the static one 11%.", "electronic_dielectric_constant": 8.79, "static_dielectric_constant": 11.3, "mean_born_charges_e": {"H": -0.52, "N": -3.11, "O": -2.36, "Si": 1.33}}, "run_times": ["r²SCAN+rVV10 relaxation, perturbation theory with a field and Allen–Feldman sums in our DFT code (104 atoms): 823 s on 16 vCPUs (AMD EPYC)."]}